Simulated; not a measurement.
{"series": "A free film of a compound in the phase polar orthorhombic (Pca2₁) with (001) faces, 6 layers of cations thick, at +3% biaxial strain, with 1 × (OH⁻ added on the polarisation's positive face and H⁺ added on its negative one) in the cell", "what_changes": "the compound", "about": "These values are gathered from the members' own records, and the series may have further members that aren't given here. A pair of members is compared in the methods that have both. The methods disagree on it if two put it in opposite orders, each by more than any stated margin, and it's otherwise too close to tell if one is within that margin. Signs are counted likewise. A percentage is null where the mean size is within the margin. Agreement between methods doesn't show that they're right.", "quantities": [{"quantity": "the film's energy over the compound's usual crystal, against free H2O at 0 K, in meV per cation", "methods_and_checks": ["Single points, in VASP unless another code is named, on r²SCAN+rVV10 structures that the learned potential PET-MAD searched, at 0 K with static nuclei. One-shot HSE06 is HSE06's energy and levels on r²SCAN+rVV10's orbitals, without self-consistency. It hasn't been checked against measurements. A search with twice the effort, from another seed, found a lower form, by over 0.02 J/m², in 3 of 34 films with an ending or moved ions that keep their phase. The largest gain was 0.09 J/m², or 8% of their mean surface energy. The records give the forms so found, but a film with no such start may have missed as much."], "members": [{"member": "HfO2", "r²SCAN+rVV10": 564.6, "r²SCAN": 513.6, "PBEsol": 492.3, "LDA": 551.3, "one-shot HSE06": 509.1, "HSE06": 508.6}, {"member": "ZrO2", "note": "Its faces have over 11 μC/cm² of uncancelled charge.", "r²SCAN+rVV10": 514.8, "r²SCAN": 467.1, "PBEsol": 466.6, "LDA": 522.2, "one-shot HSE06": 482.4, "HSE06": 481.8}, {"member": "Hf0.5Zr0.5O2", "note": "Its faces have over 11 μC/cm² of uncancelled charge.", "r²SCAN+rVV10": 533.2, "r²SCAN": 483.4, "PBEsol": 474.2, "LDA": 531.6, "one-shot HSE06": 489.1, "HSE06": 488.3}], "agreement": {"margin": 3.0, "all methods": {"on_each_member's_sign": {"agree": 3, "disagree": 0}, "on_each_pair's_order": {"agree": 3, "disagree": 0}}, "r²SCAN against r²SCAN+rVV10": {"on_each_member's_sign": {"agree": 3, "disagree": 0}, "on_each_pair's_order": {"agree": 3, "disagree": 0}, "mean_difference": -49.5, "mean_absolute_difference_as_percent_of_the_mean_size": 9.2, "mean_absolute_difference_in_changes_between_members_as_percent_of_their_mean_size": 6.6}, "PBEsol against r²SCAN+rVV10": {"on_each_member's_sign": {"agree": 3, "disagree": 0}, "on_each_pair's_order": {"agree": 3, "disagree": 0}, "mean_difference": -59.8, "mean_absolute_difference_as_percent_of_the_mean_size": 11.1, "mean_absolute_difference_in_changes_between_members_as_percent_of_their_mean_size": 48.4}, "LDA against r²SCAN+rVV10": {"on_each_member's_sign": {"agree": 3, "disagree": 0}, "on_each_pair's_order": {"agree": 3, "disagree": 0}, "mean_difference": -2.5, "mean_absolute_difference_as_percent_of_the_mean_size": 1.4, "mean_absolute_difference_in_changes_between_members_as_percent_of_their_mean_size": 41.6}, "one-shot HSE06 against r²SCAN+rVV10": {"on_each_member's_sign": {"agree": 3, "disagree": 0}, "on_each_pair's_order": {"agree": 3, "disagree": 0}, "mean_difference": -44.0, "mean_absolute_difference_as_percent_of_the_mean_size": 8.2, "mean_absolute_difference_in_changes_between_members_as_percent_of_their_mean_size": 46.4}, "HSE06 against r²SCAN+rVV10": {"on_each_member's_sign": {"agree": 3, "disagree": 0}, "on_each_pair's_order": {"agree": 3, "disagree": 0}, "mean_difference": -44.6, "mean_absolute_difference_as_percent_of_the_mean_size": 8.3, "mean_absolute_difference_in_changes_between_members_as_percent_of_their_mean_size": 46.2}}}, {"quantity": "the film's gap, in eV", "methods_and_checks": ["Single points, in VASP unless another code is named, on r²SCAN+rVV10 structures that the learned potential PET-MAD searched, at 0 K with static nuclei. One-shot HSE06 is HSE06's energy and levels on r²SCAN+rVV10's orbitals, without self-consistency. The crystals' ionisation energies in HSE06, one-shot or self-consistent, against 9 from photoemission on oxides and GaN: 7% off on average (our mark is 10%), and 3 are too large in size; the changes between them are 71% off (mark 50%), and 24 of 27 go the right way. This missed our marks. A search with twice the effort, from another seed, found a lower form, by over 0.02 J/m², in 3 of 34 films with an ending or moved ions that keep their phase. The largest gain was 0.09 J/m², or 8% of their mean surface energy. The records give the forms so found, but a film with no such start may have missed as much. With hydrogen on the faces, the levels depend on which of several nearly tied arrangements is lowest. In 33 of our first 94 watered films with several forms, those within 0.1 eV of each other differed by over 0.5 eV in the vacuum's step, and by up to 1.9 eV, or 30% of an ionisation energy. One-shot gaps are wider than self-consistent ones by 10% in TiO2, 32% in CeO2, and within 5% of them in our other compounds that had both."], "members": [{"member": "HfO2", "r²SCAN+rVV10": 4.0, "one-shot HSE06": 5.13, "HSE06": 4.98}, {"member": "ZrO2", "note": "Its faces have over 11 μC/cm² of uncancelled charge.", "r²SCAN+rVV10": 3.96, "one-shot HSE06": 5.12, "HSE06": 5.01}, {"member": "Hf0.5Zr0.5O2", "note": "Its faces have over 11 μC/cm² of uncancelled charge.", "r²SCAN+rVV10": 3.97, "one-shot HSE06": 5.12, "HSE06": 4.96}], "agreement": {"margin": 0.05, "all methods": {"on_each_member's_sign": {"agree": 3, "disagree": 0}, "on_each_pair's_order": {"agree": 0, "disagree": 0, "too_close_to_tell": 3}}, "one-shot HSE06 against r²SCAN+rVV10": {"on_each_member's_sign": {"agree": 3, "disagree": 0}, "on_each_pair's_order": {"agree": 0, "disagree": 0, "too_close_to_tell": 3}, "mean_difference": 1.15, "mean_absolute_difference_as_percent_of_the_mean_size": 28.8, "mean_absolute_difference_in_changes_between_members_as_percent_of_their_mean_size": null}, "HSE06 against r²SCAN+rVV10": {"on_each_member's_sign": {"agree": 3, "disagree": 0}, "on_each_pair's_order": {"agree": 0, "disagree": 0, "too_close_to_tell": 3}, "mean_difference": 1.01, "mean_absolute_difference_as_percent_of_the_mean_size": 25.3, "mean_absolute_difference_in_changes_between_members_as_percent_of_their_mean_size": null}}}, {"quantity": "the vacuum's level beside the polarisation's negative face, over that beside its positive one, in eV", "methods_and_checks": ["Single points, in VASP unless another code is named, on r²SCAN+rVV10 structures that the learned potential PET-MAD searched, at 0 K with static nuclei. One-shot HSE06 is HSE06's energy and levels on r²SCAN+rVV10's orbitals, without self-consistency. It hasn't been checked against measurements. A search with twice the effort, from another seed, found a lower form, by over 0.02 J/m², in 3 of 34 films with an ending or moved ions that keep their phase. The largest gain was 0.09 J/m², or 8% of their mean surface energy. The records give the forms so found, but a film with no such start may have missed as much. With hydrogen on the faces, the levels depend on which of several nearly tied arrangements is lowest. In 33 of our first 94 watered films with several forms, those within 0.1 eV of each other differed by over 0.5 eV in the vacuum's step, and by up to 1.9 eV, or 30% of an ionisation energy."], "members": [{"member": "HfO2", "r²SCAN+rVV10": -0.53, "r²SCAN": -0.53, "PBEsol": -0.55, "LDA": -0.56}, {"member": "ZrO2", "note": "Its faces have over 11 μC/cm² of uncancelled charge.", "r²SCAN+rVV10": -0.49, "r²SCAN": -0.49, "PBEsol": -0.51, "LDA": -0.51}, {"member": "Hf0.5Zr0.5O2", "note": "Its faces have over 11 μC/cm² of uncancelled charge.", "r²SCAN+rVV10": -0.69, "r²SCAN": -0.7, "PBEsol": -0.71, "LDA": -0.72}], "agreement": {"margin": 0.05, "all methods": {"on_each_member's_sign": {"agree": 3, "disagree": 0}, "on_each_pair's_order": {"agree": 2, "disagree": 0, "too_close_to_tell": 1}}, "r²SCAN against r²SCAN+rVV10": {"on_each_member's_sign": {"agree": 3, "disagree": 0}, "on_each_pair's_order": {"agree": 2, "disagree": 0, "too_close_to_tell": 1}, "mean_difference": -0.00333, "mean_absolute_difference_as_percent_of_the_mean_size": 0.6, "mean_absolute_difference_in_changes_between_members_as_percent_of_their_mean_size": 5.0}, "PBEsol against r²SCAN+rVV10": {"on_each_member's_sign": {"agree": 3, "disagree": 0}, "on_each_pair's_order": {"agree": 2, "disagree": 0, "too_close_to_tell": 1}, "mean_difference": -0.02, "mean_absolute_difference_as_percent_of_the_mean_size": 3.5, "mean_absolute_difference_in_changes_between_members_as_percent_of_their_mean_size": 0.0}, "LDA against r²SCAN+rVV10": {"on_each_member's_sign": {"agree": 3, "disagree": 0}, "on_each_pair's_order": {"agree": 2, "disagree": 0, "too_close_to_tell": 1}, "mean_difference": -0.0267, "mean_absolute_difference_as_percent_of_the_mean_size": 4.7, "mean_absolute_difference_in_changes_between_members_as_percent_of_their_mean_size": 5.0}}}, {"quantity": "the polar shift in the film's middle, as a percentage of the crystal's", "methods_and_checks": ["Single points, in VASP unless another code is named, on r²SCAN+rVV10 structures that the learned potential PET-MAD searched, at 0 K with static nuclei. One-shot HSE06 is HSE06's energy and levels on r²SCAN+rVV10's orbitals, without self-consistency. It hasn't been checked against measurements. A search with twice the effort, from another seed, found a lower form, by over 0.02 J/m², in 3 of 34 films with an ending or moved ions that keep their phase. The largest gain was 0.09 J/m², or 8% of their mean surface energy. The records give the forms so found, but a film with no such start may have missed as much. With hydrogen on the faces, the levels depend on which of several nearly tied arrangements is lowest. In 33 of our first 94 watered films with several forms, those within 0.1 eV of each other differed by over 0.5 eV in the vacuum's step, and by up to 1.9 eV, or 30% of an ionisation energy."], "members": [{"member": "HfO2", "r²SCAN+rVV10": 126.0}, {"member": "ZrO2", "note": "Its faces have over 11 μC/cm² of uncancelled charge.", "r²SCAN+rVV10": 133.0}, {"member": "Hf0.5Zr0.5O2", "note": "Its faces have over 11 μC/cm² of uncancelled charge.", "r²SCAN+rVV10": 129.0}]}]}